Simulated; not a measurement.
{"material": "Ruddlesden–Popper Ca₄Hf₃O₁₀, as a (001) film at +2% biaxial strain", "wanted": "its permittivity, soft modes and gap, as a capacitor's dielectric", "series": ["Ruddlesden–Popper Caₙ₊₁HfₙO₃ₙ₊₁, as a (001) film at +2% biaxial strain: n changes", "Ruddlesden–Popper A₄Hf₃O₁₀, as a (001) film at +2% biaxial strain: A changes", "Ruddlesden–Popper Ca₄M₃O₁₀, as a (001) film at +2% biaxial strain: M changes", "Ruddlesden–Popper Ca₄Hf₃O₁₀, as a (001) film under biaxial strain: the strain changes"], "method": "Plane-wave PAW DFT in VASP 6.6.1 (a patched build, r10), at 0 K and without spin, in a neutral periodic cell, Ca₈Hf₆O₂₀. It has a cutoff of 600 eV, mostly the GW potentials, a correction for Pulay stress, and 16 k-points, moved a quarter of a step off Γ. The learned potential PET-MAD searched for distortions from 33 shaken starts, and PBEsol relaxed its lowest 3 minima and went on from the lowest. Each functional relaxed the atoms and the lattice itself, and went on downhill wherever a vibration at Γ was unstable, alone or with a strain, whose stiffness was taken from the learned potential. So only distortions with this cell's period were tried. The film is a bulk cell with no surfaces, which can stretch and shear out of its plane. Its strain is counted from the stress-free cell's lattice in the same functional, made tetragonal at its own volume, and is positive in tension. Force constants are by central differences: along all 99 directions in PBEsol, and along the soft and polar ones (16 in r²SCAN+rVV10 and 16 in the LDA) in the others, with PBEsol's between the rest. Optical permittivities and Born charges are by perturbation theory, which VASP doesn't have for meta-GGAs. So each permittivity that is labelled r²SCAN+rVV10 has that functional's structure and forces, but PBEsol's optical part and Born charges on that structure. For fields of 1 MV/cm, the atoms are relaxed at fixed strain under the field's forces on their zero-field Born charges, with the symmetry that the field leaves. Gaps are on a finer mesh through Γ. A hybrid's is for the r²SCAN+rVV10 structure, as PBEsol's gap there plus the hybrid's change from it on a coarse mesh. The dielectric-dependent hybrid is PBE0 with its share of exact exchange set to 1 over PBEsol's mean optical permittivity there.", "definitions": "Permittivities are relative and at fixed strain, for one domain with classical ions at 0 K, and have no part from moving walls, hopping defects or carriers. a, b and c are the conventional axes of the ideal Ruddlesden–Popper structure, as this cell deforms them. Where it shears them, values along a, b and c are along the three perpendicular directions that lie nearest to them. A mean is a third of the trace. A numerical range is for every force constant being 0.1 eV/Å² stiffer or softer, and a permittivity is given as over a value where a direction that carries a dipole is too flat to resolve. The permittivity between two fields is the change in electric displacement over the change in field, each applied to the relaxed cell. An axis's soft mode is the lowest transverse vibration that gives at least a tenth of the ions' permittivity along it, or else the one that gives most. Where several give about a tenth, a slight change in the forces can change which that is. Even with no strain, a film's plane can split equal vibrations, and so their share. A negative frequency is an imaginary one. A polar distortion is one that allows a polarisation which the ions on their ideal sites wouldn't, and may be only a dopant's off-centring. Shifts are from the nearest ideal sites, less the anions' mean shift. Their polarisation has no part from the electrons, and includes that of the atoms that move around a dopant or vacancy, which isn't ferroelectricity. Space groups hold within 0.012 Å, and coordinations are Hoppe's effective ones. A cell's framework is the bonds of the cations on Hf's sites, up to 1.3 times each one's mean length. The cell counts as its phase while it keeps most of the ideal framework's bonds, gains few others, and keeps roughly its shape, so it may be tilted, distorted, or rebuilt around a dopant.", "known_errors": ["Against measurements, where the first method is judged by marks that were set beforehand. In these checks alone, a cell with any polar distortion counts as having a 1/ε of 0, since none of the measured crystals is ferroelectric.", "1/ε of zirconates, hafnates, scandates and like perovskites at room temperature, in r²SCAN+rVV10, PBEsol and the LDA: 22 values are off by a mean 10%, 13% and 11%, or with signs −2.5%, −8% and −2.3% (mark 20%). That passes.", "1/ε between undoped oxides or their axes, in r²SCAN+rVV10, PBEsol and the LDA: 20 changes are off by 23%, 24% and 26% of their mean size (mark 50%); the sign is right in 20, 20 and 20 of 20 (mark 80%). That passes. Scored again afterwards, with each polar cell's own permittivity: 20 changes are off by 24%, 26% and 26% of their mean size; the sign is right in 20, 19 and 20 of 20.", "Anatase's soft mode under strain, with no measurement on strained rutile, in r²SCAN+rVV10, PBEsol and the LDA: 3 changes are off by 113%, 121% and 62% of their mean size (mark 50%); the sign is right in 3, 3 and 3 of 3 (mark 100%). That misses.", "The permittivity in a field has no check against measurements for such oxides.", "Undoped oxides' soft modes at room temperature, in r²SCAN+rVV10, PBEsol and the LDA: 11 values are off by a mean 17%, 27% and 15%, or with signs −14%, −27% and −9% (mark 15%). That misses.", "Lattice constants from rutile to RuO₂, IrO₂ and SnO₂, in r²SCAN+rVV10, PBEsol and the LDA: 6 changes are off by 10%, 17% and 16% of their mean size (mark 20%); the sign is right in 6, 6 and 6 of 6 (mark 100%). That passes.", "Undoped oxides' lattice constants at room temperature, in r²SCAN+rVV10, PBEsol and the LDA: 12 values are off by a mean 0.2%, 0.3% and 1.2%, or with signs −0.2%, −0.3% and −1.2% (mark 0.5%). That passes.", "Undoped oxides' optical permittivity, which for the first method is PBEsol's on its structure, in r²SCAN+rVV10, PBEsol and the LDA: 7 values are off by a mean 15%, 16% and 15%, or with signs 15%, 16% and 15% (mark 10%). That misses.", "Undoped oxides' gaps, mostly optical ones, in HSE06, the dielectric-dependent hybrid, r²SCAN+rVV10, PBEsol and the LDA: 18 values are off by a mean 8%, 6%, 29%, 42% and 40%, or with signs −2.6%, 3.0%, −29%, −42% and −40% (mark 10%); 11 changes are off by 38%, 20%, 38%, 48% and 43% of their mean size (mark 50%); the sign is right in 10, 11, 10, 9 and 10 of 11 (mark 80%). That passes.", "A ferroelectric cell's permittivity is that of one frozen domain. So a dopant or strain that makes it more polar can lower it here, and yet raise it at room temperature, by bringing the Curie point nearer. No such permittivity has a check against measurements.", "A finer k-mesh moved a soft mode's force constant by up to 0.1 eV/Å² in rutile, anatase and SrTiO₃, which is about 3% of a permittivity of 100, and 30% of one of 1,000. Equivalent axes can differ by as much. Four cases were repeated whole on finer meshes, which moved their gaps by under 1%.", "In the first 63 repeats in Quantum ESPRESSO, with other potentials, PBEsol's 1/ε differed by a median 3%. Soft crystals differed more: KTaO₃'s permittivity was about 330 here and 2,500 there, and BaO's 109 and 75.", "The learned potential slightly favours polar forms. Of the first 135 cells that were searched again from another seed, two ended lower, by 1 and 4 meV per formula unit. "], "static_permittivity_normal_to_the_film": {"r²SCAN+rVV10": 19.2, "PBEsol": 21.3, "LDA": 20.5}, "static_permittivity_along_a_b_c": {"r²SCAN+rVV10": [27.8, 27.8, 19.2], "PBEsol": [31.2, 31.2, 21.2], "LDA": [28.0, 28.0, 20.5]}, "mean_static_permittivity": {"r²SCAN+rVV10": 24.9, "PBEsol": 27.8, "LDA": 25.5}, "principal_static_permittivities": {"r²SCAN+rVV10": [18.9, 27.8, 27.9], "PBEsol": [20.9, 30.8, 31.8], "LDA": [20.1, 27.7, 28.7]}, "optical_permittivity_along_a_b_c": {"PBEsol": [4.27, 4.27, 4.18], "LDA": [4.31, 4.31, 4.2]}, "normal to the film": {"static_permittivity's_numerical_range": {"r²SCAN+rVV10": [18.7, 19.8], "PBEsol": [20.5, 22.2], "LDA": [19.8, 21.4]}, "permittivity_between_fields_of_±1_MV_per_cm": {"r²SCAN+rVV10": 19.2, "PBEsol": 21.3, "LDA": 20.6}, "polarisation_gained_in_each_field_uC_per_cm2": {"r²SCAN+rVV10": [1.61, 1.61], "PBEsol": [1.8, 1.8], "LDA": [1.74, 1.74]}, "energy_stored_in_each_field_J_per_cm3": {"r²SCAN+rVV10": [0.8, 0.8], "PBEsol": [0.9, 0.9], "LDA": [0.87, 0.87]}}, "soft_mode_along_a_b_c_per_cm": {"r²SCAN+rVV10": [161, 161, 129], "PBEsol": [152, 152, 120], "LDA": [157, 157, 122]}, "its_share_of_the_ions'_permittivity": {"r²SCAN+rVV10": [0.12, 0.12, 0.13], "PBEsol": [0.16, 0.16, 0.15], "LDA": [0.15, 0.15, 0.14]}, "the_cell's_lowest_and_highest_optical_vibration_per_cm": {"PBEsol": [61, 758]}, "gap_eV": {"r²SCAN+rVV10": 4.87, "PBEsol": 4.27, "LDA": 4.25, "HSE06": 6.0, "dielectric-dependent hybrid": 6.61}, "dielectric-dependent_hybrid's_share_of_exact_exchange": 0.236, "space_group": {"r²SCAN+rVV10": "P2_1/c", "PBEsol": "P2_1/c", "LDA": "P2_1/c"}, "a_b_c_A": {"r²SCAN+rVV10": [4.076, 4.076, 27.419], "PBEsol": [4.075, 4.075, 27.375], "LDA": [4.038, 4.038, 27.078]}, "angles_deg": {"r²SCAN+rVV10": [89.6, 89.6, 90.0], "PBEsol": [89.6, 89.6, 90.0], "LDA": [89.5, 89.5, 90.0]}, "volume_per_formula_unit_A3": {"r²SCAN+rVV10": 227.74, "PBEsol": 227.3, "LDA": 220.78}, "mean_polar_shift_of_Hf_along_a_b_c_A": {"r²SCAN+rVV10": [0.0, 0.0, 0.0], "PBEsol": [0.0, 0.0, 0.0], "LDA": [0.0, 0.0, 0.0]}, "mean_angle_at_the_anions_that_join_octahedra_deg": {"r²SCAN+rVV10": 148.2, "PBEsol": 147.8, "LDA": 147.0}, "as_a_film": {"normal_along_a_b_c": [0.0, 0.0, 1.0], "mean_stress_in_the_plane_GPa": {"r²SCAN+rVV10": 6.0, "PBEsol": 5.7, "LDA": 6.1}, "energy_over_the_stress-free_cell_meV_per_formula_unit": {"r²SCAN+rVV10": 207.1, "PBEsol": 203.9, "LDA": 216.8}}, "what_explains_them_in_r²SCAN+rVV10": {"by_element": {"Ca": {"mean_bond_A": 2.432, "shortest_bond_A": 2.238, "coordination": 5.9, "largest_shift_A": 0.28, "mean_PBEsol_born_charge_along_a_b_c_e": [2.38, 2.38, 2.47]}, "Hf": {"mean_bond_A": 2.093, "shortest_bond_A": 2.04, "coordination": 6.0, "largest_shift_A": 0.16, "mean_PBEsol_born_charge_along_a_b_c_e": [5.54, 5.54, 5.25]}, "O": {"largest_shift_A": 0.66, "mean_PBEsol_born_charge_along_a_b_c_e": [-2.61, -2.61, -2.56]}}, "framework's_bonds": {"ideal": 36, "lost": 0, "new": 0}, "valence_edge": {"over_the_mean_potential_at_the_oxygen_cores_eV": 121.46, "elements'_shares": {"O": 0.94}}, "conduction_edge": {"over_the_mean_potential_at_the_oxygen_cores_eV": 126.33, "elements'_shares": {"Hf": 0.76, "Ca": 0.17, "O": 0.07}}}, "changes": {"from": "Ruddlesden–Popper Ca₄Hf₃O₁₀, as a (001) film at 0% biaxial strain", "1000 over the static permittivity normal to the film": {"r²SCAN+rVV10": 5.3, "PBEsol": 5.2, "LDA": 6.2, "methods_agree_on_the_sign": "yes"}, "1000 over the mean static permittivity": {"r²SCAN+rVV10": -4.7, "PBEsol": -4.8, "LDA": -3.6, "methods_agree_on_the_sign": "yes"}, "the permittivity between fields of ±1 MV/cm normal to the film": {"r²SCAN+rVV10": -2.3, "PBEsol": -2.6, "LDA": -3.0, "methods_agree_on_the_sign": "yes"}, "the gap, in eV": {"r²SCAN+rVV10": -0.21, "PBEsol": -0.2, "LDA": -0.2, "HSE06": -0.2, "dielectric-dependent hybrid": -0.19, "methods_agree_on_the_sign": "yes"}}, "run_times": ["a search with the learned potential PET-MAD, 2 runs (34 atoms): 118 to 188 s each on 16 vCPUs (AMD EPYC, Intel Xeon).", "PBEsol relaxation in VASP, 6 runs (34 atoms): 289 to 527 s each on 32 vCPUs (AMD EPYC, Intel Xeon).", "PBEsol forces on displaced atoms in VASP, 10 runs (34 atoms): 1,045 to 2,632 s each on 32 vCPUs (AMD EPYC, Intel Xeon).", "r²SCAN+rVV10 relaxation in VASP, 2 runs (34 atoms): 1,200 to 1,360 s each on 32 vCPUs (AMD EPYC).", "PBEsol permittivity and Born charges by perturbation theory in VASP, 3 runs (34 atoms): 1,659 to 2,596 s each on 32 vCPUs (AMD EPYC, Intel Xeon).", "r²SCAN+rVV10 forces on displaced atoms in VASP, 9 runs (34 atoms): 517 to 1,849 s each on 32 vCPUs (AMD EPYC, Intel Xeon).", "r²SCAN+rVV10 relaxation under constant forces in VASP (34 atoms): 1,502 s on 32 vCPUs (AMD EPYC).", "r²SCAN+rVV10 levels on a fine mesh in VASP (34 atoms): 270 s on 32 vCPUs (AMD EPYC).", "PBEsol relaxation under constant forces in VASP (34 atoms): 433 s on 32 vCPUs (AMD EPYC).", "PBEsol levels on a fine mesh in VASP, 3 runs (34 atoms): 211 to 309 s each on 32 vCPUs (AMD EPYC).", "LDA relaxation in VASP, 2 runs (34 atoms): 341 to 429 s each on 32 vCPUs (AMD EPYC, Intel Xeon).", "LDA forces on displaced atoms in VASP, 4 runs (34 atoms): 211 to 1,588 s each on 32 vCPUs (AMD EPYC, Intel Xeon).", "LDA permittivity and Born charges by perturbation theory in VASP (34 atoms): 1,812 s on 32 vCPUs (AMD EPYC).", "LDA relaxation under constant forces in VASP (34 atoms): 518 s on 32 vCPUs (AMD EPYC).", "LDA levels on a fine mesh in VASP (34 atoms): 178 s on 32 vCPUs (AMD EPYC).", "HSE06 single point in VASP, 2 runs (34 atoms): 1,348 to 1,732 s each on 32 vCPUs (AMD EPYC, Intel Xeon).", "dielectric-dependent hybrid single point in VASP (34 atoms): 1,475 s on 32 vCPUs (AMD EPYC)."]}